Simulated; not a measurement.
{"title": "Ru dissolved in ZrC", "series": ["Guests in ZrC, between the sites", "Guests in ZrC, on the C site", "Guests in ZrC, on the Zr site", "Ru in conducting carbides, between the sites", "Ru in conducting carbides, on a metal's site", "Ru in conducting carbides, on a non-metal's site"], "method": "Plane-wave PAW DFT in our DFT code, in a neutral periodic cell of the ideal crystal, of fixed size, at 0 K, with no zero-point energy or spin–orbit coupling. The learned potential PET-OMat-S 1.0 proposed starting structures, and gives none of the values. r²SCAN relaxed them with quicker settings: a 2×2×2 k-mesh, a smearing of 0.2 eV, coarser grids, larger cores for a host's late metals, and plane waves that fade out around 390 eV. r²SCAN's energies are single points at those structures, on a 5×5×5 mesh (interpolated from a coarser one) with that cutoff at 450 eV and a search for lower electronic and magnetic states, and are extrapolated from a smearing of 0.1 eV to none. PBEsol, RPBE and optB86b-vdW gave single points on the coarse mesh, with spin only where r²SCAN has moments and with those structures stretched to each one's own lattice, and take r²SCAN's correction for the mesh.", "definitions": "A solution energy is that of putting one guest atom in the crystal, and is positive where that costs energy. The guest comes from hexagonal close-packed Ru. A removed host atom goes to a reservoir at either of two limits. Each is where the host meets that pure element (hexagonal close-packed Zr; diamond) or, if that comes first, where the other element's vacancies cost nothing. Each method has its own limits, which are named as in r²SCAN. These are outer bounds, which ignore antisites, the host's other compounds and any that the guest would form. A relaxation volume is by how much the defect would swell a free crystal, from the cell's pressure. The strain energy is roughly what that swelling would take off the solution energy, and hasn't been taken off. A route's highest saddle includes the making of any vacancy, and so is its activation energy in equilibrium, along its easiest direction. Routes and sites that aren't listed aren't compared, and may be lower.", "known_errors": "These solution energies haven't been checked against measurements. Interstitials' barriers in compounds haven't been checked against measurements. In compounds, activation energies were on average 51% off the measured ones, and 9 of 10 were too high. That misses our mark for the values. In tests, a final mesh 1.6 times as dense moved 9 solution energies by 0.03 eV on average (0.9% of their size, and 0.06 eV at most). Cells of twice the size moved 15 solution energies by 0.05 eV on average (1.4% of their size, and 0.19 eV at most). VASP in our DFT code's place moved 9 solution energies by 0.01 eV on average (0.3% of their size, and 0.03 eV at most).", "doubts": ["Some of these results are doubtful; see the notes after them."], "host": {"name": "ZrC", "structure": "rock salt", "space_group": "Fm-3m (225)", "r²SCAN lattice constants, Å": [4.712, 4.712, 4.712], "r²SCAN bulk modulus, GPa": 230, "supercell": "128 sites, at least 13.33 Å from their images", "formation energy, eV per atom": {"r²SCAN": -1.06, "PBEsol": -0.93, "RPBE": -0.92, "optB86b-vdW": -0.99}, "r²SCAN mean Bader charges, e": {"Zr": 2.0, "C": -2.0}, "r²SCAN chemical potentials, in eV from the pure elements'": {"Zr-rich (where C vacancies cost nothing)": {"Zr": -0.98, "C": -1.14}, "C-rich": {"Zr": -2.13, "C": 0.0}}}, "sites": {"on the Zr site": {"solution energy, eV": {"against pure Zr": {"r²SCAN": 4.39, "PBEsol": 4.18, "RPBE": 4.07, "optB86b-vdW": 4.2}, "Zr-rich (where C vacancies cost nothing)": {"r²SCAN": 3.41, "PBEsol": 3.28, "RPBE": 3.1, "optB86b-vdW": 3.41}, "C-rich": {"r²SCAN": 2.26, "PBEsol": 2.31, "RPBE": 2.23, "optB86b-vdW": 2.22}}, "agreement": "r²SCAN, PBEsol, RPBE and optB86b-vdW put its value against pure Zr from 4.07 to 4.39 eV, a spread of 7% of r²SCAN's value.", "in r²SCAN": {"guest's nearest atoms' distances, Å": {"C": [2.33, 2.33, 2.33, 2.33, 2.33, 2.33]}, "guest's Bader charge, e": 0.71, "guest's Bader volume, Å³": 14.5, "guest's moment, μB": 0.8, "relaxation volume, Å³": -6.9, "those distances in the perfect crystal, Å": {"C": [2.36, 2.36, 2.36, 2.36, 2.36, 2.36]}, "guest's distance from the site, Å": 0.0, "largest move of a host atom, Å": 0.03, "strain energy of the fixed cell, eV": 0.02, "atoms around the guest (x y z from it, Å)": "C -2.33 0.00 0.00; C 0.00 0.00 -2.33; C 0.00 -2.33 0.00; C 0.00 2.33 0.00; C 2.33 0.00 0.00; C 0.00 0.00 2.33; Zr -2.34 0.00 -2.34; Zr -2.34 -2.34 0.00; Zr 0.00 -2.34 -2.34; Zr 0.00 2.34 -2.34; Zr -2.34 2.34 0.00; Zr 2.34 0.00 -2.34; Zr -2.34 0.00 2.34; Zr 2.34 -2.34 0.00; Zr 0.00 -2.34 2.34; Zr 2.34 2.34 0.00; Zr 0.00 2.34 2.34; Zr 2.34 0.00 2.34"}}, "on the C site": {"solution energy, eV": {"against pure C": {"r²SCAN": 6.35, "PBEsol": 6.33, "RPBE": 6.06, "optB86b-vdW": 6.29}, "Zr-rich (where C vacancies cost nothing)": {"r²SCAN": 5.2, "PBEsol": 5.36, "RPBE": 5.19, "optB86b-vdW": 5.1}, "C-rich": {"r²SCAN": 6.35, "PBEsol": 6.33, "RPBE": 6.06, "optB86b-vdW": 6.29}}, "agreement": "r²SCAN, PBEsol, RPBE and optB86b-vdW put its value against pure C from 6.06 to 6.35 eV, a spread of 5% of r²SCAN's value.", "in r²SCAN": {"guest's nearest atoms' distances, Å": {"Zr": [2.37, 2.37, 2.37, 2.78, 2.78, 2.78], "C": [2.83, 2.83, 2.83]}, "guest's Bader charge, e": -1.35, "guest's Bader volume, Å³": 20.2, "guest's moment, μB": 0.0, "relaxation volume, Å³": 14.5, "those distances in the perfect crystal, Å": {"Zr": [2.36, 2.36, 2.36, 2.36, 2.36, 2.36]}, "guest's distance from the site, Å": 0.61, "largest move of a host atom, Å": 0.32, "strain energy of the fixed cell, eV": 0.09, "atoms around the guest (x y z from it, Å)": "Zr 0.46 0.46 -2.28; Zr 0.46 -2.28 0.46; Zr -2.28 0.46 0.46; Zr 2.74 0.34 0.34; Zr 0.34 2.74 0.34; Zr 0.34 0.34 2.74; C 0.38 -1.98 -1.98; C -1.98 0.38 -1.98; C -1.98 -1.98 0.38; Zr -1.95 -1.95 -1.95; C 2.74 0.37 -2.05; C 2.74 -2.05 0.37; C 0.37 2.75 -2.05; C -2.05 2.74 0.37; C 0.37 -2.05 2.75; C -2.05 0.37 2.75"}}, "added, as an interstitial": {"solution energy, eV": {"r²SCAN": 7.47, "PBEsol": 7.69, "RPBE": 7.31, "optB86b-vdW": 7.65}, "agreement": "r²SCAN, PBEsol, RPBE and optB86b-vdW put it from 7.31 to 7.69 eV, a spread of 5% of r²SCAN's value.", "in r²SCAN": {"form": "The guest lies off the sites, 1.26 Å from the nearest. Empty or shared site: Zr (1.3 Å from the guest). An atom of Zr (2.2 Å from the guest) lies off the sites, 2.13 Å from an atom of C.", "guest's nearest atoms' distances, Å": {"C": [1.96, 1.97, 1.97], "Zr": [2.17]}, "guest's Bader charge, e": 0.09, "guest's Bader volume, Å³": 13.5, "guest's moment, μB": 0.0, "relaxation volume, Å³": 23.8, "atoms around the guest (x y z from it, Å)": "C -0.67 1.72 -0.67; C -0.67 -0.67 1.72; C 1.72 -0.67 -0.67; Zr -1.25 -1.25 -1.25; Zr 1.78 1.78 -0.74; Zr -0.74 1.78 1.78; Zr 1.78 -0.74 1.78; C 1.69 1.69 1.69; C -0.74 -0.75 -3.26; C -3.26 -0.74 -0.74; C -0.74 -3.26 -0.74", "strain energy of the fixed cell, eV": 0.24}}}, "compared": {"Zr-rich (where C vacancies cost nothing)": {"lowest of these sites": {"r²SCAN": "Zr site", "PBEsol": "Zr site", "RPBE": "Zr site", "optB86b-vdW": "Zr site"}, "each route's highest saddle over the guest on its lowest site, eV": {"as an interstitial": {"r²SCAN": 4.92, "PBEsol": 5.11, "RPBE": 4.96, "optB86b-vdW": 4.98}, "by Zr vacancies": {"r²SCAN": 10.11, "PBEsol": 10.1, "RPBE": 8.94, "optB86b-vdW": 10.42}, "by C vacancies": {"r²SCAN": 3.58, "PBEsol": 3.69, "RPBE": 3.59, "optB86b-vdW": 3.45}}, "lowest of these routes": {"r²SCAN": "by C vacancies", "PBEsol": "by C vacancies", "RPBE": "by C vacancies", "optB86b-vdW": "by C vacancies"}}, "C-rich": {"lowest of these sites": {"r²SCAN": "Zr site", "PBEsol": "Zr site", "RPBE": "Zr site", "optB86b-vdW": "Zr site"}, "each route's highest saddle over the guest on its lowest site, eV": {"as an interstitial": {"r²SCAN": 6.06, "PBEsol": 6.08, "RPBE": 5.83, "optB86b-vdW": 6.16}, "by Zr vacancies": {"r²SCAN": 8.96, "PBEsol": 9.13, "RPBE": 8.07, "optB86b-vdW": 9.23}, "by C vacancies": {"r²SCAN": 7.01, "PBEsol": 6.59, "RPBE": 6.22, "optB86b-vdW": 7.01}}, "lowest of these routes": {"r²SCAN": "as an interstitial", "PBEsol": "as an interstitial", "RPBE": "as an interstitial", "optB86b-vdW": "as an interstitial"}}}, "notes_on_the_results": {"doubts": ["The route by Zr vacancies has doubts, which its own record lists."]}, "run_times": ["r²SCAN relaxation of the perfect supercell, in our DFT code (128 atoms): 56 s on 16 vCPUs (AMD EPYC).", "r²SCAN single points at the full cutoff, on the fine mesh with a search for lower electronic states, and on the coarse mesh, in our DFT code, 6 runs (128 to 129 atoms): 455 to 1,518 s each on 16 vCPUs (AMD EPYC, Intel Xeon).", "single points in PBEsol, RPBE, optB86b-vdW, in our DFT code, 4 runs (128 to 129 atoms): 121 to 1,058 s each on 8 vCPUs (AMD EPYC, Intel Xeon).", "relaxations of a reference crystal or molecule in each functional, in our DFT code, 8 runs (2 to 8 atoms): 5 to 15 s each on 8 vCPUs (AMD EPYC).", "a search for single sites' forms with the learned potential PET-OMat-S 1.0, which only proposes structures, 2 runs (128 atoms): 65 to 76 s each on 4 vCPUs (AMD EPYC).", "r²SCAN relaxations of one site, in our DFT code, 2 runs (128 atoms): 444 to 501 s each on 8 vCPUs (AMD EPYC).", "a search for forms and paths with the learned potential PET-OMat-S 1.0, which only proposes structures (129 atoms): 700 s on 8 vCPUs (AMD EPYC).", "a stretch of the search for the lowest path, which is many r²SCAN relaxations and elastic bands, in our DFT code (129 atoms): 2,848 s on 16 vCPUs (Intel Xeon).", "single points in HSE06, in our DFT code (129 atoms): 45 s on one H200."]}